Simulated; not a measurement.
{"formula": "MgTa2O6", "space_group": "P4_2/mnm", "property": "the electronic and static permittivities, Born charges and optical vibrations at Γ", "method": {"name": "the dielectric response, starting from the crystal as relaxed in HSE06", "program": "our DFT code", "run_in": "HSE06", "by_quantity": ["birefringence: HSE06, of the electrons alone, at long wavelengths; in size", "refractive index: HSE06, of the electrons alone, at long wavelengths"], "in_general": "Perturbation theory gives the electronic permittivity and, except in most magnets, the Born charges. Where it can't take the ground state's functional, another stands in. Harmonic vibrations give the ions' part. Against measurements, r²SCAN's electronic permittivity was typically 5% off (HSE06's 2%), at worst 31% high or 66% low, and the top frequency 3%. Across 120 crystals, r²SCAN's static permittivity was typically 4% off below 20, and 21% above. Our DFT code gives the electrons' response and force constants. A repeat uses VASP. Our own scripts take slopes where runs give only forces or Berry phases, impose symmetry and sum rules, find the modes, and apply Gonze and Lee's formulas.", "caveats": ["Our DFT code calculated the response to a field and the vibrations at Γ by perturbation theory in HSE06, for the relaxed crystal. The force constants come from a coarser k-mesh than usual, and are corrected by the change that r²SCAN shows between the two. The field's k-mesh was a little too coarse. So the response is corrected by two thirds of the change that r²SCAN shows from that mesh to a converged one, since HSE06's electronic permittivity changed by about that share in our tests.", "Those differ slightly, which adds to the error of any difference between the runs, and can by itself fail a check."]}, "structure": {"cell": {"a": 4.723, "c": 9.185}, "sites": [["Mg", "2a", 0, 0, 0], ["Ta", "4e", 0, 0, 0.3321], ["O", "4f", 0.3117, 0.3117, 0], ["O", "8j", 0.2975, 0.2975, 0.3238]], "relaxed_in": "HSE06", "starting_structure": "a measured one from the Crystallography Open Database"}, "values": {"electronic_permittivity": 4.36, "static_permittivity": 30.6, "refractive_index": 2.087, "birefringence": 0.09, "lowest_optical_vibration_at_Γ_in_cm⁻¹": 28, "highest_vibration_at_Γ_without_the_longitudinal_shift_in_cm⁻¹": 903, "highest_vibration_at_Γ_with_the_longitudinal_shift_in_cm⁻¹": 903}, "notes_on_the_results": {"notes": ["Our DFT code calculated the response to a field and the vibrations at Γ by perturbation theory in HSE06, for the relaxed crystal. The force constants come from a coarser k-mesh than usual, and are corrected by the change that r²SCAN shows between the two. The field's k-mesh was a little too coarse. So the response is corrected by two thirds of the change that r²SCAN shows from that mesh to a converged one, since HSE06's electronic permittivity changed by about that share in our tests. Uncorrected, its mean is 4.34.", "Electronic permittivity ε∞, with the ions held: 4.23 in the plane of a and b and 4.61 along c, with a mean of 4.36. Well below the gap and above the vibrations, the mean gives a refractive index of 2.087, and the birefringence is 0.090, with the higher index for a field along c.", "Born charges in e, as means over directions: Mg +2.36 (principal values +2.06, +2.48 and +2.53), Ta +7.02 (principal values +6.01, +7.45 and +7.61), O1 −2.57 (principal values −4.02, −2.42 and −1.27), O2 −2.82 (principal values −5.21, −1.89 and −1.35).", "Static permittivity, with the ions free and the cell held: 30.5 in the plane of a and b and 30.8 along c, with a mean of 30.6. Of the 26.2 that the ions add to the mean, 13.3 comes from the vibration at 214 cm⁻¹ (kinetic energy 74% O and 23% Ta) and 8.29 from that at 280 cm⁻¹ (79% O and 20% Ta). The polar vibrations' mean frequency, weighted by what each adds and taken over inverse squares, is 247 cm⁻¹.", "Optical vibrations at Γ, without the longitudinal shift, run from 28 to 903 cm⁻¹, and number 51. The lowest one's kinetic energy is 100% Ta, and the highest one's 98% O. With the field that a long polar wave brings, the polar vibrations reach 896 cm⁻¹ at most, so the highest frequency is still the 903 of one that isn't polar."]}, "run_times": {"this_calculation": ["Our DFT code, HSE06 DFPT Γ-point phonons with their ground state (18 atoms, 18 k-points): 3.6 min on 16 vCPUs (Intel Xeon).", "Our DFT code, r²SCAN DFPT Γ-point phonons with their ground state (18 atoms, 18 k-points): 29 s on 4 vCPUs (Intel Xeon).", "Our DFT code, r²SCAN DFPT Γ-point phonons with their ground state (18 atoms, 75 k-points): 24 s on 16 vCPUs (AMD EPYC).", "Our DFT code, HSE06 single point (18 atoms, 18 k-points): 9 s on 16 vCPUs (AMD EPYC).", "Our DFT code, HSE06 DFPT permittivity and Born charges with their ground state (18 atoms, 18 k-points): 1.8 min on 16 vCPUs (AMD EPYC).", "Our DFT code, r²SCAN DFPT permittivity and Born charges with their ground state (18 atoms, 18 k-points): 51 s on 4 vCPUs (Intel Xeon).", "Our DFT code, r²SCAN DFPT permittivity and Born charges with their ground state (18 atoms, 75 k-points, 75-point k-mesh for the density and further k-points of its own for the field's response): 6 s on 16 vCPUs (AMD EPYC).", "Together these used 1.7 vCPU-hours."]}}